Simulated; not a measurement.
{"formula": "RaGa2Po4", "space_group": "I422", "property": "relaxed structure and formation energy", "method": {"name": "r²SCAN+rVV10", "program": "our DFT code", "known_error": "On compounds with a large volume per atom in our tests, it missed measured formation enthalpies by 0.06 eV per atom and volumes by 1.7% on average."}, "notes": ["A learned potential took the relaxation's first steps, and DFT finished it. No distortion of lower symmetry was looked for, except any that an order of spins or orbitals brings, so the crystal may be unstable against one.", "The values with spin–orbit coupling rest on a further run, with no atom moved. All the others leave it out. In our tests on six compounds, our DFT code and VASP differed by 0.01 eV per atom on average in the coupling's effect on the formation energy. The states at the Fermi level that it has with the coupling are averaged over about 0.1 eV.", "The hull is built from a list of measured and predicted phases of these elements, in the same method. Most of those were relaxed by a learned potential and then loosely by DFT, which in a few left the potential's cell as it was.", "Without spin–orbit coupling, which lowers free atoms of Tl, Pb, Bi and Po, the cohesive energy is too high.", "The density takes Po's mass number as 209.", "Nearly all the compounds of Po and Ra from which the hull is built are copies of like elements' compounds, so a missing competing phase is likelier than usual.", "Polonium and radium have no stable isotopes, so this crystal is radioactive.", "Without spin–orbit coupling, the gap in r²SCAN+rVV10 of a compound of Pb, Bi or Po can be far wider than the real one, as it is in PbTe and Bi₂Te₃.", "With spin–orbit coupling a gap in r²SCAN+rVV10 is usually too narrow, so it needn't be nearer the real one than the gap without."], "caution": "Some of these results are doubtful; see the notes after them.", "structure": {"cell": {"a": 8.86, "c": 6.893}, "sites": [["Ra", "2a", 0, 0, 0], ["Ga", "4c", 0, 0.5, 0], ["Po", "8j", 0.1701, 0.6701, 0.25]], "relaxed_in": "r²SCAN+rVV10", "before_relaxation": {"source": "a guess, made by putting other elements into another crystal's structure, with its cell estimated from like compounds, by learned potentials and a fit to DFT's volumes", "space_group": "I422", "cell": {"a": 8.976, "c": 7.072}, "sites": [["Ra", "2a", 0, 0, 0], ["Ga", "4c", 0, 0.5, 0], ["Po", "8j", 0.1662, 0.6662, 0.25]]}}, "values": {"formation_energy_eV_per_atom": -0.67, "energy_above_hull_meV_per_atom": 6, "cohesive_energy_eV_per_atom": 3.17, "band_gap_eV": 0.24, "gap_is_direct": false, "least_direct_gap_eV": 0.74, "density_g_per_cm3": 7.37, "volume_Å3_per_atom": 38.65, "magnetic_order": "none", "formation_energy_with_spin_orbit_eV_per_atom": -0.583, "band_gap_with_spin_orbit_eV": 0.0, "states_at_fermi_level_with_spin_orbit_per_eV_per_atom": 0.05, "dimensions_of_bonding": 3, "is_polar": false, "nearest_neighbours_Å": {"Ga–Po": 2.74, "Ra–Po": 3.71}, "neighbours": {"Ra": "8 Po at 3.71 Å", "Ga": "4 Po at 2.74 Å [tetrahedron, angles 102 to 113°]", "Po": "2 Ga at 2.74 Å (78° apart) and 2 Ra at 3.71 Å"}, "shortest_distances_of_other_pairs_Å": {"Ga–Ga": 3.45, "Po–Po": 3.99}, "lowest_mixture_of_other_formulas": [{"formula": "GaPo", "space_group": "C2/m", "share_of_atoms": 0.476, "formation_energy_eV_per_atom": -0.25, "structure_is_by_analogy": true}, {"formula": "Ra2GaPo4", "space_group": "P2_1/m", "share_of_atoms": 0.333, "formation_energy_eV_per_atom": -1.085, "structure_is_by_analogy": true}, {"formula": "RaPo3", "space_group": "P4/mbm", "share_of_atoms": 0.191, "formation_energy_eV_per_atom": -0.913, "structure_is_by_analogy": true}], "energy_above_that_mixture_meV_per_atom": -16}, "notes_on_the_results": {"notes": ["With a gap as narrow as this crystal's, r²SCAN+rVV10 can put the wrong valley lowest, as it does in Ge.", "The formation energy is relative to bcc Ra, α-Ga and simple cubic Po.", "The crystal lies 6 meV per atom above another structure of this formula, one built by analogy with a form of BaAl₂Te₄, in space group P4/nbm. That structure has a formation energy of −0.676 eV per atom and 38.7 Å³ per atom, and is listed with 14 atoms in its primitive cell. On its own mesh of k-points, that structure's gap is 0.2 eV in r²SCAN+rVV10 (a full calculation, which looks between those k-points, may find it up to 1 eV narrower, or closed).", "The relaxed crystal is itself among the listed phases, one built by analogy with a form of BaGa₂Te₄.", "No moments survive from a start with parallel spins.", "The band gap is indirect, from Γ to the zone-boundary point k = (1, 0, 0). The least direct gap lies at the zone-boundary point k = (1, 0, 0). Here k is in the reciprocal axes of the conventional cell.", "With spin–orbit coupling it has no gap, as the valence and conduction bands overlap by at least 0.32 eV."]}, "run_times": {"relaxation_and_ground_state": ["The learned potential PET-MAD, first guess at the structure, which DFT may not use (7 atoms): 15 s on 4 vCPUs (AMD EPYC).", "Our DFT code, r²SCAN+rVV10 single point, 4 runs (7 atoms): from 18 s (45 k-points, light settings) to 96 s (32 k-points, spin-polarised) on 4 vCPUs (Intel Xeon), summing to 2.9 min.", "Our DFT code, r²SCAN+rVV10 relaxation (7 atoms, 96 k-points, 12 steps): 9.3 min on 4 vCPUs (Intel Xeon).", "Our DFT code, r²SCAN+rVV10 relaxation (7 atoms, 192 k-points, 4 steps): 39 s on 16 vCPUs (Intel Xeon).", "Our DFT code, r²SCAN+rVV10 single point with band energies, 2 runs (7 atoms, 96 k-points): 49 s (bands at 6 k-points) and 1.8 min (bands at 59 k-points) on 4 vCPUs (Intel Xeon).", "Our DFT code, r²SCAN+rVV10+SOC single point with band energies (7 atoms, 45 k-points, bands at 9 k-points): 49 s on 16 vCPUs (Intel Xeon).", "Our DFT code, r²SCAN+rVV10+SOC single point with density of states (7 atoms, 5×5×5 k-mesh, 10×10×10 k-mesh for the density of states): 3.4 min on 16 vCPUs (Intel Xeon).", "Together these used 2.3 vCPU-hours."]}}